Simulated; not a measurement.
{"formula": "Cu3VTe2Se2", "space_group": "Cmm2", "property": "refractive index and optical absorption", "method": {"name": "r²SCAN by independent particles, moved to HSE06's gap, without excitons, local fields, phonons or spin–orbit coupling", "program": "dft", "known_error": "In our tests on 54 crystals with direct gaps over 1.2 eV, it missed the refractive index measured below the gap by 3% on average, while Abbe numbers were about a quarter too high, and absorption near the edge was often only half the measured."}, "notes": ["If p, d or f levels of Te form a band edge, spin–orbit coupling mixes them, which can brighten a weak or forbidden transition, though not one that parity forbids, and can shrink the spread between polarisations.", "The onsets share the error of HSE06's gap. In our tests on nine compounds of Cu with an early transition metal, HSE06 was usually too wide, by 0.3 eV on average, and in two such oxides of Ag it was within 0.25.", "Coordinates of k are in the reciprocal axes of the conventional cell.", "The remaining notes are on the crystal's structure and ground state.", "r²SCAN puts Cu's and Ag's filled d levels too high, so such a compound's gap is typically 0.6 to 1.1 eV too narrow, and can close."], "structure": {"cell": {"a": 8.005, "b": 8.27, "c": 5.734}, "sites": [["Cu", "2a", 0, 0, 0], ["Cu", "4c", 0.25, 0.25, 0.4843], ["V", "2a", 0, 0, 0.4897], ["Te", "4d", 0.2613, 0, 0.7469], ["Se", "4e", 0, 0.2317, 0.2541]], "relaxed_in": "r²SCAN", "starting_structure": "a calculated one from the Materials Project"}, "values": {"refractive_index_at_long_wavelengths": 3.1, "electronic_permittivity": 9.6, "refractive_index_at_589_nm": 4.49, "refractive_index_at_589_nm_by_polarisation": {"along a": 4.37, "along b": 4.52, "along c": 4.61}, "birefringence_at_long_wavelengths": 0.151, "birefringence_at_589_nm": 0.241, "abbe_number": null, "onset_of_direct_absorption_at_1_per_μm_eV": 1.79, "onset_above_band_gap_eV": 0.54, "onset_of_direct_absorption_at_10_per_μm_eV": 1.96, "direct_absorption_at_589_nm_per_μm": 29, "efficiency_of_an_ideal_solar_cell_0.5_μm_thick_by_direct_absorption_percent": 18.0}, "ground_state": {"method": "r²SCAN", "program": "dft", "energy_above_hull_meV_per_atom": 2, "magnetic_order": "none"}, "notes_on_the_results": {"notes": ["Every transition is moved up by 0.45 eV, which makes the least direct gap 1.56 eV, as in HSE06. The band gap in HSE06 is 1.25 eV, and without phonons nothing is absorbed between the two.", "The transition across r²SCAN's least direct gap, at a point near k = (0, 1, 0.11), is forbidden or nearly so: its Kane energy 2|p|²/m is under 0.01 eV. No transition at that point up to 3.0 eV higher has a mean Kane energy of 1 eV.", "Some polarisation reaches 1 per μm at 1.77 eV, and at 1.86 eV all of them do, a spread of 0.09 eV. By axis, it is first reached at 1.78 eV along a, 1.77 eV along b and 1.86 eV along c.", "Up to 9 eV, the mean ε₂, smoothed, has peaks of 13 at 2.2 eV, 12 at 2.7 eV, 11 at 3.4 eV and 8.3 at 5.5 eV.", "Light of 589 nm lies above the direct gap, so the index there is the real part of a complex one, which we haven't tested and which can change fast with the wavelength. The mean index doesn't rise from 656 nm to 486, where it is 4.32 and 3.32, so it has no Abbe number.", "Sunlight (AM1.5G) offers 37.5 mA/cm² above the band gap of 1.25 eV, of which a film 500 nm thick on a mirror, with no reflection at its front, absorbs 20.8 by direct transitions. With only the radiative loss of a perfect absorber with that gap, a film's efficiency would be 18.0%. With so indirect a gap a real film also absorbs with a phonon's help, as silicon does, and could be far more efficient.", "Spin–orbit coupling, which is left out, narrows the band gap by 0.07 eV, but hardly changes the least direct one."]}, "run_times": {"this_property": ["HSE06 single point with band energies (8 atoms, 108 k-points, bands at 7 k-points): 46 s on 16 vCPUs (AMD EPYC).", "r²SCAN single point with independent-particle optics, 2 runs (8 atoms, 180 k-points): 37 s (1 k-point for the optics, 18 empty bands) and 12 min (41 empty bands) on 4 vCPUs (AMD EPYC).", "Together these used 62 vCPU-minutes."]}}